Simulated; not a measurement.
{"formula": "Na2CN2", "space_group": "C2/m", "property": "band gap under pressure", "method": {"name": "r²SCAN, from cells of slightly less and more volume with the shape and atoms relaxed, at 0 K", "program": "our DFT code", "known_error": "In our tests of r²SCAN on nine mostly stiff crystals without moments, the gap's dE/d ln V was on average 1.0 eV from the measured one and its dE/dP 7 meV per GPa, though a soft crystal's error per GPa can be many times that."}, "notes": ["The remaining notes are on the crystal's structure and ground state.", "The gap in r²SCAN is typically 20 to 30% too narrow, by our tests."], "caution": "The crystal's structure or ground state is in some doubt; see the notes after the results.", "structure": {"cell": {"a": 5.016, "b": 4.953, "c": 5.439, "beta": 108.99}, "sites": [["Na", "4i", 0.3224, 0, 0.693], ["C", "2a", 0, 0, 0], ["N", "4i", 0.1625, 0, 0.2259]], "relaxed_in": "r²SCAN", "starting_structure": "a calculated one from the Materials Project"}, "values": {"gap_slope_with_pressure_meV_per_GPa": 153, "gap_slope_with_log_volume_eV": -6.89, "least_direct_gap_slope_with_log_volume_eV": -7.0, "hydrostatic_bulk_modulus_GPa": 45.1}, "ground_state": {"method": "r²SCAN", "program": "our DFT code", "energy_above_hull_meV_per_atom": 0, "band_gap_eV": 3.75, "magnetic_order": "none"}, "notes_on_the_results": {"notes": ["With 2% less and more volume (steps of 0.02 in ln V), and the shape and atoms relaxed, the pressure changes by +0.95 and −0.86 GPa, which is a bulk modulus of 45.1 GPa. Each 1% of volume changes a by 0.25%, b by 0.35% and c by 0.53%, and the angles too.", "The r²SCAN gap changes by +141 meV when squeezed and by −135 meV when stretched, so dE/d ln V is −6.89 eV and dE/dP is 152.7 meV per GPa.", "The least direct gap changes by +143 meV when squeezed and by −137 meV when stretched, so its dE/d ln V is −7.00 eV and its dE/dP is 155.1 meV per GPa.", "The remaining notes are on the crystal's structure and ground state.", "Only estimates put some other structures of this formula higher, so one may still be lower. They rest partly on a stored DFT result in ABINIT's r²SCAN, shifted by a fit to the scale of our DFT code's r²SCAN, and partly on a structure that a learned potential relaxed, and DFT didn't."]}, "run_times": {"this_property": ["Our DFT code, r²SCAN relaxation in a fixed cell, 9 runs (5 atoms, 576 k-points): from 5 s (1 step) to 8 s (4 steps) on 16 vCPUs (AMD EPYC), summing to 59 s.", "Our DFT code, r²SCAN single point with band energies, 3 runs (5 atoms, 144 k-points, bands at 103 k-points): 5 to 6 s each on 4 vCPUs (AMD EPYC), summing to 17 s.", "Together these used 17 vCPU-minutes."]}}